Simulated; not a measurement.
{"formula": "Tm3Au3Sb4", "space_group": "I-43d", "property": "effective masses", "method": {"name": "r²SCAN without spin–orbit coupling or phonons, as the bare bands' conductivity masses, averaged over each edge's carriers at 300 K", "program": "Our DFT code and BoltzTraP2 26.3.1", "known_error": "We have no test with 4f electrons in the core, and in our tests against HSE06 with spin–orbit coupling, r²SCAN's mean masses were 8% off for the electrons of 12 semiconductors and 13% off for the holes of nine, which were mostly too light."}, "notes": ["The distance to the next band is the least at one k-point, among the states within 0.1 eV of the edge.", "Spin–orbit coupling on its heavy atoms can change the masses markedly.", "Real 4f levels, which are left out, can lie within the gap, and then take the place of a band edge.", "Coordinates of k are in the reciprocal axes of the conventional cell.", "The remaining notes are on the crystal's structure and ground state.", "Tm is calculated as trivalent, with its 4f electrons held in the core, so their moment and levels are left out. Its PAW file is pslibrary's, regenerated with an added f projector that was set by agreement with VASP.", "Tm's empty 4f level may really lie below the conduction band, and narrow the gap.", "The ground state's values with spin–orbit coupling are our DFT code's without it, plus the changes that VASP finds in r²SCAN, since our DFT code can't add it with our PAW files that hold 4f electrons in the core."], "caution": "The crystal's structure or ground state is in some doubt; see the notes after the results.", "values": {"electron_mass_mₑ": 0.29, "electron_density_of_states_mass_mₑ": 0.48, "effective_density_of_conduction_states_at_300_K_per_cm3": 8.4e+18, "conduction_bottom_at": "Γ", "distance_to_the_next_conduction_band_eV": 0.0, "hole_mass_mₑ": 0.86, "hole_density_of_states_mass_mₑ": 4.1, "effective_density_of_valence_states_at_300_K_per_cm3": 2.1e+20, "valence_top_at": "near k = (0.29, 0.29, 0)", "distance_to_the_next_valence_band_eV": 0.0}, "structure": {"cell": {"a": 9.811}, "sites": [["Tm", "12a", 0.375, 0, 0.25], ["Au", "12b", 0.875, 0, 0.25], ["Sb", "16c", 0.0885, 0.0885, 0.0885]], "relaxed_in": "r²SCAN", "starting_structure": "a calculated one from the Materials Project"}, "ground_state": {"method": "r²SCAN", "program": "our DFT code", "energy_above_hull_meV_per_atom": 0, "magnetic_order_without_4f_moments": "none"}, "notes_on_the_results": {"notes": ["Two bands meet at the conduction bottom, to within 5 meV.", "The remaining notes are on the crystal's structure and ground state.", "Without spin–orbit coupling, a narrow gap in r²SCAN of a compound of Sb, Te, Hg or Tl can be too wide as well as too narrow."]}, "run_times": {"this_property": ["Our DFT code, r²SCAN single point with band energies, 2 runs (20 atoms, 4×4×4 k-mesh): 19 s (bands at 1 k-point) and 38 s (bands at 10 k-points) on 4 vCPUs (AMD EPYC).", "Our DFT code, r²SCAN single point with band energies, 6 runs (20 atoms, 4×4×4 k-mesh): from 41 s (bands at 65 k-points) to 2.1 min (bands at 320 k-points) on 16 vCPUs (AMD EPYC), summing to 8.6 min.", "BoltzTraP2, band interpolation and Boltzmann transport (20 atoms, 6 bands, 494 irreducible k-points): 6 s on 4 vCPUs (AMD EPYC).", "Together these used 2.4 vCPU-hours."]}}